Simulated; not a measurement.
{"formula": "Fe4Pt5Au", "space_group": "P4/mmm", "property": "plasma frequency and Fermi velocity", "method": {"name": "r²SCAN", "program": "The DFT code and BoltzTraP2 26.3.1", "known_error": "In our tests on 28 metals, its plasma frequencies missed the measured ones by 13% in the median and were mostly too high, most of all in the magnets Fe and FeSn, at 1.7 and 2.6 times the measured."}, "notes": ["BoltzTraP2 interpolated the bands from 380 irreducible k-points. The sums over the Fermi surface are at 300 K, without spin–orbit coupling. The plasma frequency is Drude's, unscreened. All electrons are taken to have one mean free path λ, which isn't calculated. Correlations that make electrons heavier are left out.", "These are the figures of the magnetic order that is given, and can change much with that order.", "The remaining notes are on the crystal's structure and ground state.", "r²SCAN puts the magnetic metals Cr, Fe and Co too low in energy beside many of their compounds, so one that has been made can seem unstable, most of all where that element is among its competing phases.", "r²SCAN can give a metal moments that are too large, or that the real one lacks, and can choose the wrong order."], "caution": "The crystal's structure or ground state is in some doubt; see the notes after the results.", "structure": {"cell": {"a": 2.754, "c": 19.035}, "sites": [["Fe", "2g", 0, 0, 0.097], ["Fe", "2g", 0, 0, 0.2915], ["Pt", "1c", 0.5, 0.5, 0], ["Pt", "2h", 0.5, 0.5, 0.194], ["Pt", "2h", 0.5, 0.5, 0.3849], ["Au", "1b", 0, 0, 0.5]], "relaxed_in": "r²SCAN", "starting_structure": "a calculated one from the Alexandria database"}, "values": {"plasma_frequency_eV": 6.53, "rms_fermi_velocity_1e5_m_per_s": 6.09, "resistivity_times_mean_free_path_1e-16_ohm_m2": 8.43, "lowest_plasma_frequency_eV": 5.5, "highest_plasma_frequency_eV": 6.99, "resistivity_times_mean_free_path_along_best_axis_1e-16_ohm_m2": 6.85, "resistivity_times_mean_free_path_along_worst_axis_1e-16_ohm_m2": 15.6, "spin_polarisation_of_current_percent": 40}, "ground_state": {"method": "r²SCAN", "program": "dft", "energy_above_hull_meV_per_atom": 19, "magnetic_order": "ferromagnetic", "kind_of_order_is_decided_in_this_method": false}, "notes_on_the_results": {"notes": ["The plasma frequency is 6.99 eV in the ab plane and 5.50 along c, with a root mean square of 6.53.", "The resistivity times λ is 6.85 × 10⁻¹⁶ Ω m² in the ab plane and 15.6 along c, with a harmonic mean of 8.43.", "The mean plasma frequency is 5.46 eV for the majority spin and 3.59 eV for the minority spin, which add in squares. In these sums the two spins have 0.15 and 0.49 states per eV and atom, with root-mean-square velocities of 10.6 and 3.81 × 10⁵ m/s. With one relaxation time, the current's spin polarisation is 40%, in favour of the majority spin.", "The remaining notes are on the crystal's structure and ground state.", "The magnetic order is undecided, since the lowest states are too close to rank with confidence."]}, "run_times": {"this_property": ["r²SCAN single point with band energies, 6 runs (10 atoms, 648 k-points, spin-polarised): from 20 s (bands at 77 k-points) to 40 s (bands at 320 k-points) on 16 vCPUs (AMD EPYC), summing to 2.9 min.", "BoltzTraP2, band interpolation and Boltzmann transport, 3 runs (10 atoms, 29 bands): from 39 s (165 irreducible k-points) to 65 s (77 irreducible k-points) on 4 vCPUs (AMD EPYC), summing to 2.6 min.", "Together these used 57 vCPU-minutes."]}}